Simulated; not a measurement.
{"material": "amorphous Nb₆₈Ti₃₂ oxide", "nominal_atomic_percent": {"Nb": 20.36, "O": 70.06, "Ti": 9.58}, "how_its_cells_were_made": "The learned potential PET-MAD-S 1.6 cooled 6 melts of about 98 atoms (starting temperature 3400 to 3800 K) at 74 to 84 K/ps, with its pressure corrected to DFT's, to 45% of their starting temperature, and then to 300 K in a few ps. VASP, in r²SCAN+rVV10 without spin, then relaxed each glass's atoms and volume at 0 K. Springs kept the hot anions from pairing. So fast a quench leaves more disorder than a real glass has, and the composition may really crystallise or unmix.", "cell": "Number 3 of 6. One cell's values scatter about the glass's.", "atoms_in_the_cell": {"Nb": 20, "O": 68, "Ti": 9}, "structure": {"method": "A learned potential's quench, last relaxed in r²SCAN+rVV10 by our DFT code.", "cubic_cell_side_angstrom": 11.028, "positions_angstrom": {"Nb": [[5.89, 8.81, 9.24], [1.24, 5.22, 8.64], [5.53, 8.04, 2.23], [10.58, 9.31, 10.14], [8.78, 7.64, 7.57], [7.9, 10.19, 1.25], [4.47, 5.29, 3.96], [8.11, 4.08, 7.98], [3.52, 6.58, 10.47], [10.84, 8.75, 5.31], [10.44, 5.91, 0.65], [9.87, 3.82, 3.1], [5.15, 0.28, 0.3], [5.51, 7.99, 5.58], [6.69, 2.42, 2.4], [1.14, 0.91, 4.14], [5.61, 1.78, 8.18], [6.8, 5.45, 0.16], [0.12, 1.91, 7.51], [3.89, 10.63, 6.54]], "O": [[9.62, 10.16, 0.57], [1.1, 8.62, 6.52], [3.8, 0.84, 8.19], [8.12, 4.41, 6.05], [1.92, 3.23, 1.43], [10.95, 5.18, 10.03], [9.49, 7.0, 5.77], [2.56, 10.86, 5.37], [2.41, 5.45, 3.95], [4.2, 7.6, 8.93], [1.07, 1.79, 5.95], [4.39, 10.04, 9.98], [7.48, 10.63, 5.82], [0.03, 10.4, 4.4], [3.02, 2.03, 3.77], [2.8, 9.66, 7.89], [7.02, 1.0, 1.08], [9.46, 9.26, 6.59], [1.5, 6.11, 6.84], [6.56, 7.32, 10.04], [1.33, 9.78, 10.16], [9.78, 10.56, 8.97], [4.91, 5.39, 10.65], [9.79, 3.87, 1.31], [0.43, 7.4, 4.19], [7.06, 0.71, 8.11], [7.67, 9.05, 8.37], [1.84, 7.12, 9.14], [10.89, 4.49, 4.78], [6.62, 8.53, 3.99], [5.47, 1.75, 10.03], [6.7, 10.15, 10.55], [4.19, 7.76, 0.75], [4.7, 1.75, 1.63], [4.05, 4.06, 5.37], [1.21, 1.02, 8.73], [8.31, 2.64, 3.27], [5.59, 3.62, 3.59], [2.81, 4.75, 9.31], [5.34, 10.03, 1.8], [4.89, 1.36, 6.21], [4.93, 9.86, 5.03], [11.0, 2.19, 3.49], [6.14, 6.34, 1.88], [0.26, 5.41, 2.36], [3.97, 4.92, 2.19], [7.05, 7.31, 6.55], [3.1, 0.74, 0.06], [5.95, 1.2, 3.85], [7.39, 8.47, 1.51], [10.17, 7.97, 8.83], [8.65, 5.33, 3.53], [4.4, 7.39, 3.7], [3.81, 7.35, 6.23], [9.69, 0.94, 6.71], [10.72, 7.72, 0.39], [8.08, 10.61, 3.05], [9.38, 2.85, 8.3], [5.34, 9.22, 7.3], [8.87, 5.83, 8.12], [1.77, 0.39, 2.42], [2.0, 6.04, 0.59], [6.75, 3.85, 1.19], [6.07, 6.01, 4.83], [0.66, 3.72, 7.69], [6.26, 3.41, 7.65], [7.39, 4.46, 9.71], [8.58, 6.09, 0.54]], "Ti": [[7.99, 5.89, 5.09], [8.59, 10.78, 7.45], [2.59, 7.8, 7.57], [6.7, 10.53, 4.31], [2.84, 1.71, 1.74], [0.95, 5.81, 5.03], [2.6, 10.95, 9.45], [2.13, 4.94, 2.03], [4.56, 2.41, 4.68]]}}, "density": {"method": "The volume that VASP's r²SCAN+rVV10 gave after the learned potential's quench.", "known_error": "It was 4% from the measured density (root mean square) in 45 oxide glasses and dense films.", "g_per_cm3": 4.18}, "thermal_conductivity": {"method": "Calculated by the harmonic theory of Allen and Feldman, in r²SCAN+rVV10 without spin, by our plane-wave PAW DFT code. That relaxed the cell's atoms again at its volume, to 0.003 eV/Å, and found its force constants by perturbation theory, at 500 eV and Γ. They were interpolated to 4×4×4 wavevectors, with the long-ranged forces of the Born charges. A mode's diffusivity sums its couplings to the others by the heat flux, and we gave that sum's delta function a Gaussian's standard deviation of 1.2 meV, which is four spacings of the lower half of the modes. The modes have Bose–Einstein statistics, and the structure is frozen at every temperature. Anharmonicity, the long free paths of sound waves, any electrons' heat and a film's interfaces are left out.", "known_error": "It usually reads low, and it failed its check on films. For about 55 bulk oxide glasses at room temperature, it gave a median 0.8 of the measured value, and 0.65 to 1.1 for eight in ten. About a quarter of those were measured as diffusivities, which we multiplied by our own heat capacities. For 19 oxide and nitride films the median was 0.8 too, but that range was 0.5 to 1.6, and it predicted the changes between one laboratory's films no better than assuming none. In–Zn and In–Ga–Zn oxides read 0.45 to 0.75, and no oxide of Hf or Zr could be checked. Other temperatures are nearly unchecked, and the cold values can be much lower still, as Si₃N₄'s was at 100 K.", "at_300_k_w_per_m_k": 0.809, "along_x_y_and_z_at_300_k_w_per_m_k": [0.807, 0.796, 0.823], "by_temperature_w_per_m_k": {"100 K": 0.396, "150 K": 0.557, "200 K": 0.671, "250 K": 0.751, "300 K": 0.809, "400 K": 0.882, "500 K": 0.924, "600 K": 0.949}}, "dielectric_response": {"method": "Perturbation theory in r²SCAN+rVV10 by our DFT code, on a shifted 2×2×2 mesh, with the ions' part from the harmonic modes at Γ. One soft mode can dominate that part in a cell.", "known_error": "These weren't themselves checked against measurements. In 356 oxide cells both constants were a median 2% above those of a method in VASP, whose static constant erred by about 25% against measured oxides. That one was 1.6 to 1.8 times too high for five of nine films with much La or Zr, and only 0.4 to 0.6 of the four highest measured constants, those of Nb₂O₅, SrTa₂O₆, LaLuO₃ and a bismuth borate.", "electronic_dielectric_constant": 4.8, "static_dielectric_constant": 24.6, "mean_born_charges_e": {"Nb": 6.4, "O": -2.57, "Ti": 5.21}}, "run_times": ["r²SCAN+rVV10 relaxation, perturbation theory with a field and Allen–Feldman sums in our DFT code (97 atoms): 479 s on 16 vCPUs (AMD EPYC)."]}